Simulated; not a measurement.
{"formula": "Sc3MgRh4", "space_group": "R-3m", "property": "orbital make-up of the electronic states", "method": {"name": "r²SCAN, with Löwdin's projections of the states", "program": "our DFT code", "known_error": "In our tests on 61 crystals, our DFT code and VASP agreed within 0.05 eV on a centre and 1 point on a share nine times in ten, but another choice of orbitals often changes a share by 10 to 60% of itself, and typically moves a centre by 0.1 eV, or by 0.3 for an early metal's d and 0.7 for a metal's p."}, "notes": ["Our DFT code projects the states on free atoms' orbitals, made orthogonal by Löwdin's method, and our own script averages over energy, so counts and shares are approximate.", "A shell's centre is the mean energy of the middle 80% of its filled states, over all its element's atoms, and its marks are the means around their 10% and 90% points. Its count includes its share of the bonds, so a formally empty shell has one too.", "Energies are from the Fermi level, and states are counted down to −12 eV, or −17 for Sc 3d. A shell may have gaps between its marks, so its centre is a mean and needn't be a level. Weight in a distant band can pull a mark far out, and the centre too.", "Densities of states are of both spins, and are converged to about 5%, except beside narrow peaks and in dips. Those at the Fermi level are averaged over about 0.1 eV, so beside a steep edge they take in its tail.", "The rest of the states lies in shells that aren't named, such as most elements' outer s, or in no orbital, as between the atoms. Most metals' empty p shells aren't projected on, so their neighbours' counts and shares take in part of that weight.", "The d shell of Sc is wide enough to take in part of the neighbours' states, so its weight in the filled states and at the Fermi level can be too high."], "structure": {"cell": {"a": 4.5, "c": 21.981}, "sites": [["Sc", "3a", 0, 0, 0], ["Sc", "6c", 0, 0, 0.2464], ["Mg", "3b", 0, 0, 0.5], ["Rh", "6c", 0, 0, 0.1237], ["Rh", "6c", 0, 0, 0.3744]], "relaxed_in": "r²SCAN", "starting_structure": "a calculated one from the Alexandria database"}, "values": {"filled_shells": {"Sc 3d": {"electrons_per_atom": 1.8, "centre_eV": -2.55, "lower_mark_eV": -4.0, "upper_mark_eV": -0.7}, "Rh 4d": {"electrons_per_atom": 8.5, "centre_eV": -2.56, "lower_mark_eV": -3.8, "upper_mark_eV": -1.4}}, "states_at_the_fermi_level_per_eV_per_atom": 0.3, "mean_states_per_eV_per_atom_in_ranges_from_the_fermi_level": {"−1.5 to 0 eV": 0.56, "−0.3 to 0 eV": 0.32, "0 to 0.3 eV": 0.28, "0 to 1.5 eV": 0.48}, "shares_at_the_fermi_level_percent": {"Sc 3d": 44, "Rh 4d": 19, "the rest": 37}, "states_at_the_fermi_level_per_eV_per_atom_of_its_element": {"Sc 3d": 0.35, "Rh 4d": 0.12}}, "ground_state": {"method": "r²SCAN", "program": "our DFT code", "energy_above_hull_meV_per_atom": 0, "magnetic_order": "none"}, "notes_on_the_results": {"notes": ["Within 1.5 eV of the Fermi level the density of states, per eV and atom and averaged over about 0.1 eV, is highest (1.49) at the lower end of that range. Within 1.5 eV of the Fermi level it is lowest (0.20) at +0.40 eV."]}, "run_times": {"this_property": ["Our DFT code, r²SCAN single point with density of states (8 atoms, 9×9×9 k-mesh, 17×17×17 k-mesh for the density of states): 23 s on 16 vCPUs (AMD EPYC)."]}}